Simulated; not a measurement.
{"formula": "LaY5Ag4", "space_group": "P4/mmm", "property": "Bader charges", "method": {"name": "r²SCAN, with Bader's analysis of the density", "program": "our DFT code", "known_error": "In our tests on over 100 crystals, our DFT code's and VASP's mean charges of an element differed by 0.01 e in the median, and by about 0.3 e at most, in perchlorates, where our DFT code's match a calculation with all the electrons."}, "notes": ["Sites are numbered by element in the order of the structure's list, and are given only where an element's atoms differ by 0.05 e or more.", "A Bader charge is not an oxidation state: in a salt it's usually smaller, and in an alloy it also counts how the atoms share the space.", "Our own script averages the atoms' charges, and gives any maximum of the density on a bond between two like atoms of a non-metal or metalloid to those atoms.", "Electrons between the atoms, as in an electride, count as an atom's unless the density has a maximum there."], "values": {"mean_charges_e": {"La": -0.26, "Y": 1.38, "Ag": -1.66}, "charges_of_unlike_sites_e": {"Y1": 1.59, "Y2": 1.05, "Y3": 1.6, "Ag1": -1.71, "Ag2": -1.6}, "mean_basin_volumes_Å3": {"La": 39.6, "Y": 19.5, "Ag": 31.2}}, "structure": {"cell": {"a": 3.623, "c": 19.961}, "sites": [["La", "1a", 0, 0, 0], ["Y", "1d", 0.5, 0.5, 0.5], ["Y", "2h", 0.5, 0.5, 0.1373], ["Y", "2h", 0.5, 0.5, 0.3179], ["Ag", "2g", 0, 0, 0.2264], ["Ag", "2g", 0, 0, 0.41]], "relaxed_in": "r²SCAN", "starting_structure": "a calculated one from the Alexandria database"}, "ground_state": {"method": "r²SCAN", "program": "our DFT code", "energy_above_hull_meV_per_atom": 19, "magnetic_order": "none"}, "run_times": {"this_property": ["Our DFT code, r²SCAN single point with Bader charges (10 atoms, 392 k-points): 39 s on 4 vCPUs (AMD EPYC)."]}}